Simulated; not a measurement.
{"material": "amorphous In₆₁Hf₂₈W₁₁ oxide", "family": "amorphous oxide semiconductors", "design": {"base": "In", "second": "W", "second_percent": 11, "third": "Hf", "third_percent": 28, "fourth": null, "fourth_percent": 0}, "nominal_atomic_percent": {"Hf": 9.98, "In": 21.75, "O": 64.35, "W": 3.92}, "method": "One cell of this glass, which learned potentials quenched from the melt and DFT then relaxed. One cell's values scatter about the glass's. Springs kept the hot anions from pairing. So fast a quench leaves more disorder than a real glass has, and the composition may really crystallise or unmix. VASP then calculated the cells in r²SCAN+rVV10 at one k-point, without spin. A cell counts as relaxed if no force is over 0.15 eV/Å. A learned potential proposes how the ions follow a strain or a field, and directions in which it slides are pinned. That can leave one cell's modulus a fifth too high. The moduli are Voigt's averages, an upper bound. Neighbours are counted within 1.32 times the cation's usual distance to its three nearest anions, and their means are over the cations. The mean bond length averages each kind of bond's median. The formation energy is from the elements' crystals and molecules, whose runs had their own cutoff and k-meshes, with no correction. The electrons' responses are plain r²SCAN's. The spectrum is of independent electrons on a finer mesh, with the empty bands raised by HSE06's shift. Tauc's line is fitted where α is 30,000 to 200,000 per cm, and no gap is given where it ends well below the cells' lowest transitions. The index is at 633 nm, from ε∞ in a finite field, with that spectrum's dispersion.", "check_against_measurements": {"summary": "Against measurements on dense films and bulk glasses of oxides and oxynitrides, this method's mean error, and its root-mean-square error in a change, were: density 1% low and 5% (45 cases); Young's modulus 18% low and 21% (29 cases); index 1% high and 3% (34 cases); dielectric constant κ 3% low and 37% (76 cases); Tauc gap 13% low and 23% (31 cases, and 1 with no value). Over amorphous materials of all sorts, they were 1% high and 2% for 50 bond lengths, and 1% high and 13% for 53 coordination numbers. No formation energy or thermal conductivity was compared.", "properties": {"density": {"bar": "met", "least_change_taken_as_resolved": "12%"}, "Young's modulus": {"bar": "missed, with an error in a change of 21% (23% among films), against a bar of 11% and 64% for predicting no change", "least_change_taken_as_resolved": "26%"}, "refractive index": {"bar": "missed, with an error in a change of 4.1% among films, against a bar of 3.5% and 19% for predicting no change", "least_change_taken_as_resolved": "7%"}, "dielectric constant κ": {"bar": "missed, with an error in a change of 37% (45% among films), against a bar of 15% and 90% for predicting no change", "least_change_taken_as_resolved": "57%"}, "mean bond length": {"bar": "missed, with an error in a change of 2.7% among films, against a bar of 2% and 22% for predicting no change", "least_change_taken_as_resolved": "4%"}, "mean coordination number": {"bar": "missed, with an error in a change of 13% (15% among films), against a bar of 10% and 69% for predicting no change", "least_change_taken_as_resolved": "17%"}}}, "atoms_in_the_cell": {"Hf": 10, "In": 22, "O": 65, "W": 4}, "density_g_per_cm3": 7.451, "youngs_modulus_gpa": 102.464, "mean_coordination": 5.611, "mean_bond_length_angstrom": 2.096, "formation_energy_ev_per_atom": -2.414, "static_dielectric_constant": 15.183, "refractive_index": 2.066, "tauc_gap_ev": 3.412, "bulk_modulus_gpa": 108.928, "shear_modulus_gpa": 38.141, "electronic_dielectric_constant": 4.088, "hse06_gap_between_levels_at_gamma_ev": 3.299, "failures": [], "structure_from_the_learned_potential": {"cubic_cell_side_angstrom": 11.084, "positions_angstrom": {"Hf": [[3.383, 7.204, 5.682], [9.462, 4.211, 7.031], [0.865, 10.471, 2.137], [3.902, 4.813, 8.061], [6.517, 6.64, 6.707], [1.203, 1.044, 10.492], [2.211, 4.752, 0.49], [10.285, 3.884, 10.34], [5.196, 1.801, 7.162], [3.043, 10.414, 5.08]], "In": [[6.994, 4.428, 9.207], [9.172, 5.565, 4.265], [7.349, 7.8, 3.34], [4.607, 2.754, 10.755], [1.09, 7.567, 0.203], [3.52, 7.549, 2.367], [10.928, 0.716, 5.047], [9.123, 0.102, 10.94], [1.455, 9.566, 8.16], [0.487, 6.519, 7.768], [10.117, 2.647, 2.484], [9.167, 1.286, 7.986], [5.326, 10.535, 2.174], [5.085, 7.42, 10.486], [4.762, 4.344, 4.34], [2.738, 1.976, 2.749], [7.35, 2.13, 4.876], [0.05, 8.289, 4.782], [1.5, 5.063, 3.895], [5.635, 9.702, 7.408], [9.171, 9.267, 7.515], [1.508, 2.111, 7.295]], "O": [[8.477, 3.834, 5.286], [11.016, 8.505, 6.89], [2.802, 3.498, 4.185], [7.64, 10.184, 1.351], [5.436, 2.725, 5.366], [0.643, 1.429, 3.128], [6.59, 3.457, 11.079], [8.731, 3.267, 8.817], [3.299, 6.818, 0.294], [10.699, 4.331, 3.502], [9.118, 1.356, 4.029], [9.504, 7.564, 3.879], [3.197, 1.436, 9.865], [3.749, 0.241, 3.365], [10.332, 5.761, 6.192], [5.271, 0.334, 8.76], [4.491, 9.482, 0.474], [1.711, 8.709, 1.79], [5.573, 8.426, 2.517], [3.507, 3.389, 1.388], [8.988, 3.844, 1.095], [7.208, 1.507, 6.935], [2.662, 9.048, 6.605], [8.967, 1.227, 1.516], [0.022, 10.634, 0.262], [3.936, 6.149, 3.94], [2.432, 10.21, 10.014], [9.962, 7.947, 0.562], [6.416, 3.952, 2.846], [9.461, 7.598, 8.911], [8.619, 10.643, 9.071], [10.618, 2.452, 6.677], [0.406, 5.544, 10.929], [5.495, 6.072, 8.816], [7.75, 9.713, 4.128], [5.082, 8.036, 6.312], [6.025, 5.848, 0.75], [4.853, 5.428, 6.282], [5.061, 0.762, 0.402], [10.335, 1.795, 9.991], [2.536, 6.104, 7.368], [3.325, 4.431, 9.934], [8.538, 5.473, 10.463], [10.959, 4.593, 8.528], [0.896, 0.484, 8.461], [1.09, 7.866, 9.265], [1.017, 10.041, 4.261], [10.024, 10.226, 2.81], [7.326, 8.491, 7.28], [6.705, 0.867, 3.221], [0.918, 3.065, 0.212], [3.308, 3.007, 7.264], [4.635, 0.034, 6.222], [9.661, 10.964, 6.463], [8.119, 6.052, 2.257], [7.208, 8.053, 10.614], [5.404, 3.246, 8.618], [1.439, 6.792, 4.984], [4.723, 9.081, 9.185], [7.864, 5.418, 7.581], [1.897, 5.918, 2.092], [3.376, 8.658, 4.181], [7.195, 6.397, 4.882], [1.843, 0.861, 5.719], [2.143, 0.64, 1.189]], "W": [[7.204, 4.659, 1.407], [8.308, 10.91, 2.888], [8.788, 7.281, 10.502], [4.185, 10.71, 10.183]]}}, "structure_relaxed_by_dft": {"cubic_cell_side_angstrom": 11.069, "positions_angstrom": {"Hf": [[3.379, 7.193, 5.675], [9.454, 4.199, 7.01], [0.882, 10.458, 2.149], [3.898, 4.814, 8.049], [6.51, 6.625, 6.696], [1.196, 1.047, 10.491], [2.206, 4.746, 0.499], [10.263, 3.886, 10.323], [5.19, 1.804, 7.153], [3.048, 10.413, 5.085]], "In": [[6.993, 4.427, 9.195], [9.145, 5.548, 4.25], [7.338, 7.787, 3.334], [4.604, 2.755, 10.749], [1.086, 7.56, 0.197], [3.518, 7.549, 2.365], [10.911, 0.738, 5.058], [9.102, 0.072, 10.938], [1.449, 9.561, 8.141], [0.487, 6.512, 7.758], [10.119, 2.634, 2.446], [9.15, 1.277, 7.986], [5.317, 10.518, 2.176], [5.071, 7.404, 10.471], [4.757, 4.345, 4.331], [2.734, 1.984, 2.747], [7.334, 2.121, 4.855], [0.052, 8.293, 4.756], [1.471, 5.053, 3.906], [5.624, 9.685, 7.405], [9.161, 9.238, 7.495], [1.512, 2.121, 7.305]], "O": [[8.47, 3.809, 5.274], [11.011, 8.493, 6.872], [2.792, 3.499, 4.192], [7.639, 10.154, 1.353], [5.43, 2.729, 5.357], [0.647, 1.424, 3.125], [6.587, 3.447, 11.064], [8.732, 3.266, 8.802], [3.276, 6.797, 0.291], [10.665, 4.322, 3.476], [9.107, 1.338, 4.018], [9.477, 7.552, 3.888], [3.189, 1.446, 9.864], [3.734, 0.243, 3.36], [10.334, 5.743, 6.164], [5.235, 0.34, 8.751], [4.47, 9.446, 0.477], [1.707, 8.689, 1.794], [5.566, 8.414, 2.523], [3.508, 3.401, 1.396], [8.975, 3.838, 1.081], [7.204, 1.512, 6.931], [2.672, 9.041, 6.6], [8.938, 1.22, 1.513], [0.023, 10.626, 0.283], [3.957, 6.161, 3.93], [2.413, 10.199, 9.996], [9.959, 7.964, 0.568], [6.43, 3.956, 2.854], [9.456, 7.582, 8.901], [8.625, 10.601, 9.06], [10.609, 2.443, 6.655], [0.395, 5.538, 10.909], [5.498, 6.061, 8.789], [7.701, 9.702, 4.136], [5.076, 8.024, 6.311], [5.995, 5.835, 0.737], [4.841, 5.424, 6.269], [5.054, 0.758, 0.407], [10.314, 1.79, 9.986], [2.529, 6.102, 7.353], [3.313, 4.432, 9.918], [8.536, 5.461, 10.443], [10.965, 4.568, 8.502], [0.891, 0.494, 8.463], [1.104, 7.857, 9.249], [1.027, 10.047, 4.259], [10.014, 10.202, 2.822], [7.317, 8.467, 7.261], [6.69, 0.874, 3.197], [0.896, 3.056, 0.251], [3.321, 3.005, 7.247], [4.642, 0.039, 6.209], [9.644, 10.945, 6.457], [8.116, 6.069, 2.209], [7.198, 8.046, 10.597], [5.405, 3.25, 8.603], [1.444, 6.801, 4.964], [4.706, 9.064, 9.178], [7.87, 5.414, 7.565], [1.892, 5.897, 2.103], [3.37, 8.657, 4.176], [7.172, 6.36, 4.858], [1.844, 0.867, 5.733], [2.162, 0.633, 1.186]], "W": [[7.197, 4.657, 1.394], [8.303, 10.89, 2.898], [8.781, 7.276, 10.501], [4.167, 10.696, 10.183]]}}, "run_times": ["melt and quench on the learned potential PET-MAD-S 1.6 (with VASP's single points, to correct its pressure), 6 runs (101 atoms): 2,934 to 4,639 s each on 16 vCPUs (AMD EPYC, Intel Xeon).", "r²SCAN+rVV10 relaxation in VASP, 6 runs (101 atoms): 403 to 5,410 s each on 16 vCPUs (AMD EPYC, Intel Xeon).", "r²SCAN response to a field in VASP, 4 runs (101 atoms): 1,855 to 3,343 s each on 16 vCPUs (AMD EPYC, Intel Xeon).", "r²SCAN+rVV10 force constants in VASP, 4 runs (101 atoms): 1,004 to 1,304 s each on 16 vCPUs (AMD EPYC).", "r²SCAN+rVV10 elastic constants in VASP, 6 runs (101 atoms): 1,578 to 2,633 s each on 16 vCPUs (AMD EPYC, Intel Xeon).", "HSE06 levels in VASP, 4 runs (101 atoms): 278 to 521 s each on 16 vCPUs (AMD EPYC, Intel Xeon).", "r²SCAN optical spectrum in VASP, 4 runs (101 atoms): 1,489 to 2,108 s each on 16 vCPUs (AMD EPYC)."]}